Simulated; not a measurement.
{"formula": "BaCa3Zn2", "space_group": "P4mm", "property": "surface energy and work function", "of": {"face": "(0 0 1)", "terminations": ["Ba, with Zn at 2.18 Å beneath it as cut", "Ca, with Zn at 1.75 Å, Ca at 3.50 Å and Ca at 6.45 Å beneath it as cut"]}, "method": {"name": "r²SCAN on a slab", "program": "dft", "known_error": "In our r²SCAN tests, work functions were 0.2 eV too low on average and up to 0.7 (37 faces of 16 crystals), and five elements' mean surface energies within 21% of measurement; compounds' are untested."}, "notes": ["The surface stress is rough: in our test on one face of a metal, it went from 0.8 to 1.9 N/m with the mesh and the thickness.", "The cut breaks 27.6 Ba–Ca (4.42 Å) bonds per nm², for the two new faces together.", "The slab's two sides differ, so its energy and stress are their means, and any pair of numbers is in the order of the terminations.", "The slab is bare and stoichiometric. A learned potential (PET-OMat) chose its cut and starting positions, from which r²SCAN relaxed it, with its middle held. A reconstruction may have been missed, and no other thickness was tried."], "caution": "Some of these results are doubtful; see the notes after them.", "structure": {"cell": {"a": 3.804, "c": 13.717}, "sites": [["Ba", "1a", 0, 0, 0], ["Ca", "1a", 0, 0, 0.2744], ["Ca", "1b", 0.5, 0.5, 0.4896], ["Ca", "1b", 0.5, 0.5, 0.7446], ["Zn", "1a", 0, 0, 0.6174], ["Zn", "1b", 0.5, 0.5, 0.1588]], "relaxed_in": "r²SCAN", "starting_structure": "a calculated one from the Open Quantum Materials Database", "slab": {"atoms": 6, "thickness_A": 13.7, "surface_cell": {"a": 3.8, "b": 3.8, "gamma": 90.0}}}, "values": {"mean_surface_energy_J_per_m2": 0.37, "work_function_eV": [2.61, 2.89], "mean_tensile_surface_stress_averaged_over_directions_N_per_m": 0.1, "outer_atoms_move_out_from_slab_middle_A": [{"Ba": -0.07}, {"Ca": -0.04}]}, "ground_state": {"method": "r²SCAN", "program": "dft", "energy_above_hull_meV_per_atom": 22, "magnetic_order": "none"}, "notes_on_the_results": {"notes": ["The atoms of so soft a crystal can stay where the learned potential left them, with forces under the limit, so the outer atoms' moves are unsure."]}, "run_times": {"this_property": ["The learned potential PET-OMat, first guess at the structure, which DFT may not use (6 atoms): 8 s on 4 vCPUs (Intel Xeon).", "The learned potential PET-OMat, screening and relaxations of candidate slabs, 3 runs (at most 112 atoms): from 34 s (1 face) to 2.4 min (14 faces) on 16 vCPUs (Intel Xeon), summing to 3.9 min.", "r²SCAN relaxation in a fixed cell (6 atoms, 100 k-points, cell with vacuum, 4 steps): 33 s on 4 vCPUs (Intel Xeon).", "r²SCAN relaxation in a fixed cell, 4 runs (cell with vacuum, 5 steps): from 54 s to 2.2 min (both of those: 24 atoms, 30 k-points) on 16 vCPUs, summing to 6.3 min.", "r²SCAN single point, 4 runs (6 atoms): from 38 s (225 k-points, cell with vacuum) to 2.1 min (1,080 k-points) on 4 vCPUs (Intel Xeon), summing to 5.2 min.", "r²SCAN single point, 5 runs: from 23 s (12 atoms, 540 k-points) to 2.0 min (24 atoms, 60 k-points, cell with vacuum) on 16 vCPUs, summing to 6.4 min.", "Together these used 4.8 vCPU-hours.", "These runs were for 5 cuts of its faces together."]}}